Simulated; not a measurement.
{"step": "H in the N vacancy → the vacancy + H on a nearby anion, in a cell of charge +2", "site": "a vacancy of N", "place": "5.1 Å into the amorphous Si₃N₄ from interface 1, the Ga face, (0001), of GaN under Si₃N₄", "stack": "Si₃N₄ on the polar faces of GaN", "series": ["the reactions of one N vacancy (at N267, a vacancy of N) in a stack of Si₃N₄ on the polar faces of GaN, by the reagent", "the step H in the N vacancy → the vacancy + H on a nearby anion, in a cell of charge +2, at the N vacancy of amorphous Si₃N₄ in a stack of Si₃N₄ on the polar faces of GaN, by its depth at interface 1, the Ga face, (0001), of GaN under Si₃N₄", "H in the N vacancy → the vacancy + H on a nearby anion, in a cell of charge +2, at the vacancy that N267 leaves in a stack of Si₃N₄ on the polar faces of Al₀.₂₅Ga₀.₇₅N, and in stacks of the same bonding, by the channel's share of Al"], "model": "The clean cell has 292 atoms and is 11.5 × 11.5 Å in the plane. It repeats 12 Å of GaN and 11 Å of amorphous Si₃N₄, with no vacuum. In the plane the GaN has r²SCAN's lattice constant (a = 3.184 Å). The film is one small network of about 3.0 g/cm³, which stands in for the glass. 10% of its atoms are H, which its band edges and permittivity leave out. Interface 1 has 13 Ga–N bonds to the film. Interface 2 has seven N–Si bonds to the film, with three threefold N atoms left unbonded to it. Both faces' bonding was chosen by counting electrons, to fill every bond and to offset the crystal's polarisation. In r²SCAN the highest filled level, which lies mostly on N in the film, is 0.4 eV over the channel's valence edge. The cell has one twofold N atom, five fourfold N atoms and one fivefold Si atom. The cell is one of 48 networks that were annealed by switching bonds under a model of springs, with 21 H atoms on chosen sorts of site. The learned potential PET-MAD relaxed the lowest, and r²SCAN chose among eight for a low energy, a clean gap, a small field in the channel and a usual density. The cell was aged until 47 anneals and pushes with PET-MAD proposed nothing that r²SCAN put 0.01 eV lower. r²SCAN then relaxed its atoms and its period. A real interface has many local structures, and this is only one.", "method": "Plane-wave PAW DFT in our DFT code, with waves that fade out about a cutoff of 510 eV and end at 561, the one k-point (¼, ¼, ¼) and 0.01 eV of Gaussian smearing. A model of springs sketched routes for this step, with its possible partners and the sides from which they meet. A learned potential followed those, and proposed 4 routes. The meta-GGA r²SCAN took a single point at each one's top, and relaxed the ends of the lowest 2, with all atoms free in a fixed lattice. It ran a climbing-image nudged elastic band of five inner images on 1 of them. The screened hybrid HSE06 then relaxed that route's ends and band again. The values in the double range-separated hybrid HISS are single points on HSE06's structures. A charge's periodic images are removed by this study's own solution of Komsa and Pasquarello's model for layered dielectrics. A band edge is the bulk's in the same functional, lined up by the potential in its layer. Every functional's start, top and end were solved with a search for lower electronic states. This is one step at one site of one model, and another mechanism can be lower. The energies have no vibrations, tunnelling or temperature.", "known_errors": "Against 10 measured activation energies of H₂'s reaction with dangling bonds and of the H's loss, with zero-point terms, HSE06 was 0.35 eV off on average (16% of their size). That missed our marks, but beat predicting no change between like cases. The others' mean misses were: HISS 0.36 eV (17%), r²SCAN 0.39 eV (18%). At the Si and Ge of a channel, its barriers counted from H₂ in the gas were on average 0.33 eV too low (21%), and its energies to free an H atom 0.48 eV too high (18%). Some of the measured barriers count from H₂ dissolved in the oxide, which could move that first error by 0.1 eV (6%) either way. Those are all in Si, SiGe, SiC or SiO₂, and no other material's, passivant's or step's energy was checked. In 162 cases drawn at random, a wider search from another seed found a top over 0.1 eV lower in r²SCAN for 11, by up to 1.05 eV (65% of its barrier). In 124 cases, VASP's r²SCAN barrier on the same structures differed by 0.01 eV on average (0.9%).", "notes": ["In r²SCAN an atom over 5 Å away moves by over 0.4 Å between the ends, so the energies may include a change in the stack itself.", "In HSE06, HISS and r²SCAN the start has spin or a change of bonds elsewhere in the stack. Its energy then depends on this thin cell, so no barrier or reaction energy uses it.", "In HSE06, HISS and r²SCAN the top has spin or a change of bonds elsewhere in the stack. Its energy then depends on this thin cell, so no barrier or reaction energy uses it.", "In HSE06, HISS and r²SCAN the end has spin or a change of bonds elsewhere in the stack. Its energy then depends on this thin cell, so no barrier or reaction energy uses it."], "conventions": "The reaction energy is the end's less the start's. Each is this route's own local minimum, with the reactants or the products side by side, and their lowest form can lie well under it. Atoms keep their numbers in the clean stack, but for added ones and the site's own H, which follow those, and z runs across the layers. Each near atom is given in one periodic image, so a bond may cross the cell's edge. An IAO charge is an atom's charge in our DFT code's intrinsic atomic orbitals. This thin cell's gap is wider than the bulk's, so it can hold a carrier on atoms that it would leave in a thick layer.", "bonds_in_HSE06": {"broken": ["Si205–N245", "Si213–H293"], "formed": ["Si205–Si213", "N265–H293"]}, "paths": {"HSE06": {"distance_along_it_angstrom": [0.0, 0.5, 1.07, 1.68, 2.37, 3.06, 3.74], "uncorrected_energy_eV": [0.0, 0.22, 1.22, 2.75, 2.36, 2.03, 1.87], "lengths_angstrom": {"Si205–Si213": [2.72, 2.67, 2.6, 2.59, 2.33, 2.18, 2.17], "Si205–N245": [1.89, 1.88, 1.88, 1.89, 2.07, 2.67, 3.08], "Si205–H293": [2.88, 2.56, 2.22, 2.13, 2.27, 2.32, 2.32], "Si213–H293": [1.47, 1.48, 1.58, 2.03, 2.57, 2.88, 2.94], "N265–H293": [2.86, 2.44, 1.89, 1.21, 1.03, 1.03, 1.04]}}, "r²SCAN": {"distance_along_it_angstrom": [0.0, 0.59, 1.13, 1.73, 2.49, 3.24, 3.88], "uncorrected_energy_eV": [0.0, 0.31, 1.36, 2.77, 2.33, 1.96, 1.87], "lengths_angstrom": {"Si205–Si213": [2.72, 2.65, 2.58, 2.56, 2.28, 2.17, 2.17], "Si205–N245": [1.89, 1.88, 1.89, 1.91, 2.16, 2.86, 3.1], "Si205–H293": [2.88, 2.48, 2.16, 2.11, 2.28, 2.32, 2.32], "Si213–H293": [1.47, 1.48, 1.61, 2.07, 2.65, 2.91, 2.95], "N265–H293": [2.87, 2.38, 1.86, 1.2, 1.03, 1.04, 1.04]}}}, "hydrogen's_vibrations_in_r²SCAN": {"moving_atoms_with_all_others_held": ["H293"], "harmonic_modes_per_cm": {"start": [846, 895, 2219], "top": ["1005i", 1165, 1471], "end": [1132, 1235, 2948]}, "zero_point_energy_to_add_eV": {"barrier": {"H": -0.082, "D": -0.058}, "reverse_barrier": {"H": -0.166, "D": -0.117}, "reaction_energy": {"H": 0.084, "D": 0.059}}}, "electrons_in_HSE06": {"gap of GaN, eV": 3.21, "start": {"iao_charges": {"H293": -0.16, "Si217": 1.44, "Si213": 1.25, "Si205": 1.45, "N265": -1.05}}, "top": {"iao_charges": {"H293": 0.21, "Si217": 1.45, "Si213": 0.75, "Si205": 1.44, "N265": -0.93}}, "end": {"iao_charges": {"H293": 0.3, "Si217": 1.44, "Si213": 1.12, "Si205": 1.08, "N265": -0.9}}}, "ends_in_HSE06": {"start": [{"atom": "H293", "bonds_angstrom": {"Si213": 1.474}}, {"atom": "Si217", "bonds_angstrom": {"N278": 1.747, "N270": 1.768, "N289": 1.909, "N241": 1.922, "N177": 1.99}}, {"atom": "Si213", "bonds_angstrom": {"H293": 1.474, "N284": 1.7, "N269": 1.737, "N239": 1.747}, "bond_angles_degrees": [100.1, 108.3, 109.2, 109.8, 113.8, 115.2]}, {"atom": "Si205", "bonds_angstrom": {"N285": 1.663, "N265": 1.804, "N269": 1.809, "N245": 1.885}, "bond_angles_degrees": [84.0, 92.6, 111.0, 114.5, 128.4, 131.0]}, {"atom": "N265", "bonds_angstrom": {"Si224": 1.737, "Si216": 1.788, "Si205": 1.804}, "bond_angles_degrees": [101.8, 107.4, 136.6]}], "end": [{"atom": "H293", "bonds_angstrom": {"N265": 1.038}}, {"atom": "Si217", "bonds_angstrom": {"N278": 1.743, "N270": 1.779, "N289": 1.905, "N241": 1.939, "N177": 1.98}}, {"atom": "Si213", "bonds_angstrom": {"N284": 1.681, "N239": 1.749, "N269": 1.764, "Si205": 2.169}, "bond_angles_degrees": [51.9, 97.0, 106.6, 110.4, 117.7, 145.2]}, {"atom": "Si205", "bonds_angstrom": {"N285": 1.642, "N269": 1.761, "N265": 2.02, "Si213": 2.169}, "bond_angles_degrees": [52.1, 100.6, 106.1, 108.3, 140.1, 145.4]}, {"atom": "N265", "bonds_angstrom": {"H293": 1.038, "Si224": 1.825, "Si216": 1.844, "Si205": 2.02}, "bond_angles_degrees": [92.9, 101.0, 104.5, 108.7, 116.3, 127.2]}]}, "near_atoms_in_HSE06_angstrom": {"start": {"H293": [1.1, 0.35, -0.99], "N265": [-1.25, -0.12, 0.58], "Si213": [0.94, -0.88, -1.79], "Si205": [-1.66, -0.46, -1.14], "N271": [1.61, -0.95, 1.42], "N239": [0.72, -2.24, -0.72], "Si216": [-1.58, 1.18, 1.76], "Si224": [-1.63, -1.63, 1.34], "Si222": [1.51, 0.84, 2.0], "N269": [-0.61, -0.84, -2.56], "Si227": [1.01, -2.6, 0.99], "N256": [-0.15, 1.01, 2.83], "N268": [1.27, 2.47, 1.12], "N285": [-2.31, 0.88, -1.88], "N245": [-2.57, -1.95, -0.42], "Si212": [3.22, -0.71, 0.87], "N288": [-0.71, -3.05, 1.49], "N284": [2.24, -1.03, -2.88], "N247": [3.75, -0.02, -0.67], "N171": [-3.32, 1.02, 1.81], "N175": [-2.58, -1.51, 2.83], "H176": [-3.1, -0.64, 2.77], "Si202": [3.64, -0.11, -2.38], "Si197": [-3.91, 1.35, -1.53], "N241": [0.95, 3.14, -3.01], "Si206": [-2.83, -3.17, -1.77], "Si217": [2.67, 3.14, -2.16], "N289": [3.41, 1.52, -2.85]}, "top, those over 0.1 Å from the start": {"H293": [0.0, 0.0, 0.0], "N265": [-1.08, -0.1, 0.53], "Si213": [0.89, -0.73, -1.67], "Si205": [-1.65, -0.48, -1.27], "N269": [-0.64, -0.91, -2.64], "N171": [-3.26, 1.01, 1.7]}, "end, those over 0.1 Å from the start": {"H293": [-0.08, -0.25, 0.8], "N265": [-1.1, -0.11, 0.64], "Si205": [-0.86, 0.11, -1.35], "Si216": [-1.58, 1.19, 1.86], "Si224": [-1.76, -1.71, 1.2], "N269": [-0.53, -0.85, -2.79], "N285": [-2.06, 1.09, -1.91], "N245": [-2.71, -2.08, -0.23], "Si197": [-3.71, 1.33, -1.51], "Si206": [-2.82, -3.1, -1.68]}}, "run_times": ["r²SCAN relaxation in our DFT code (292 atoms): 60 s on 16 vCPUs (AMD EPYC).", "r²SCAN single point with a search for lower states in our DFT code, 4 runs (292 atoms): 124 to 375 s each on 16 vCPUs (AMD EPYC, Intel Xeon).", "sketches of the reaction's routes from a model of springs: 6 s on 2 vCPUs (AMD EPYC).", "searches for saddles and their ends with a learned potential, and not DFT (292 atoms): 38 s on one shared H100.", "r²SCAN single point in our DFT code, 4 runs (292 atoms): 49 to 139 s each on 16 vCPUs (AMD EPYC, AMD EPYC 9755, Intel Xeon 6975P-C).", "r²SCAN relaxation of a reaction's end in our DFT code, 4 runs (292 atoms): 115 to 205 s each on 16 vCPUs (AMD EPYC, AMD EPYC 9755, Intel Xeon).", "r²SCAN elastic band in our DFT code (292 atoms): 2,209 s on 16 vCPUs (Intel Xeon).", "HSE06 relaxation in our DFT code (292 atoms): 520 s on 16 vCPUs (AMD EPYC).", "HSE06 single point with a search for lower states in our DFT code (292 atoms): 599 s on 32 vCPUs (AMD EPYC).", "HSE06 relaxation of a reaction's end in our DFT code, 2 runs (292 atoms): 399 to 665 s each on 16 vCPUs (AMD EPYC, Intel Xeon).", "HSE06 elastic band in our DFT code (292 atoms): 4,777 s on 32 vCPUs (Intel Xeon).", "HSE06 single point with a search for lower states in our DFT code, 3 runs (292 atoms): 38 to 44 s each on one H100.", "HISS single point with a search for lower states in our DFT code, 3 runs (292 atoms): 55 to 61 s each on one H100.", "HISS single point with a search for lower states in our DFT code (292 atoms): 620 s on 32 vCPUs (AMD EPYC).", "r²SCAN displacements of hydrogen in our DFT code, 3 runs (292 atoms): 242 to 479 s each on 16 vCPUs (AMD EPYC, Intel Xeon)."]}